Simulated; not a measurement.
{"formula": "C17H18N4S", "space_group": "P-1", "property": "Bader charges", "method": {"name": "r²SCAN+rVV10, with Bader's analysis of the density", "program": "our DFT code", "known_error": "In our tests on over 100 crystals, our DFT code's and VASP's mean charges of an element differed by 0.01 e in the median, and by about 0.3 e at most, in perchlorates, where our DFT code's match a calculation with all the electrons."}, "notes": ["Sites are numbered by element in the order of the structure's list, and are given only where an element's atoms differ by 0.05 e or more.", "A Bader charge is not an oxidation state: in a salt it's usually smaller, and in an alloy it also counts how the atoms share the space.", "Our own script averages the atoms' charges, and gives any maximum of the density on a bond between two like atoms of a non-metal or metalloid to those atoms.", "The remaining notes are on the crystal's structure and ground state.", "In a crystal of molecules, the gap in r²SCAN+rVV10 was typically 35 to 45% narrower than by G₀W₀ in our tests."], "structure": {"cell": {"a": 7.233, "b": 8.432, "c": 12.941, "alpha": 78.06, "beta": 80.36, "gamma": 88.03}, "sites": [["C", "2i", 0.0014, 0.4674, 0.1646], ["C", "2i", 0.0275, 0.4153, 0.3516], ["C", "2i", 0.0217, 0.4823, 0.7384], ["C", "2i", 0.0751, 0.3143, 0.158], ["C", "2i", 0.1018, 0.2612, 0.3461], ["C", "2i", 0.1288, 0.2131, 0.5443], ["C", "2i", 0.125, 0.2121, 0.2473], ["C", "2i", 0.1588, 0.1547, 0.441], ["C", "2i", 0.26, 0.9751, 0.0146], ["C", "2i", 0.2691, 0.8075, 0.0437], ["C", "2i", 0.3099, 0.0509, 0.9077], ["C", "2i", 0.3242, 0.7156, 0.9661], ["C", "2i", 0.3668, 0.9601, 0.8302], ["C", "2i", 0.3718, 0.7902, 0.8581], ["C", "2i", 0.3699, 0.7723, 0.5024], ["C", "2i", 0.4165, 0.6944, 0.7741], ["C", "2i", 0.4835, 0.5233, 0.7974], ["H", "2i", -0.0087, 0.5433, 0.5736], ["H", "2i", -0.0172, 0.2498, 0.5642], ["H", "2i", 0.0375, 0.4529, 0.9057], ["H", "2i", 0.0779, 0.363, 0.7324], ["H", "2i", 0.0907, 0.2742, 0.0825], ["H", "2i", 0.1587, 0.1226, 0.6128], ["H", "2i", 0.1837, 0.0932, 0.243], ["H", "2i", 0.2183, 0.3183, 0.5374], ["H", "2i", 0.2189, 0.0457, 0.0756], ["H", "2i", 0.2336, 0.7479, 0.1271], ["H", "2i", 0.2849, 0.9478, 0.5822], ["H", "2i", 0.3091, 0.1822, 0.8847], ["H", "2i", 0.3242, 0.5846, 0.9902], ["H", "2i", 0.3717, 0.4852, 0.2426], ["H", "2i", 0.4124, 0.0202, 0.7477], ["H", "2i", 0.3987, 0.4443, 0.7669], ["H", "2i", 0.4733, 0.5774, 0.5992], ["H", "2i", 0.4803, 0.4764, 0.8824], ["N", "2i", 0.2344, 0.0187, 0.4252], ["N", "2i", 0.2933, 0.919, 0.5087], ["N", "2i", 0.3888, 0.7688, 0.6803], ["N", "2i", 0.4228, 0.6936, 0.596], ["S", "2i", 0.3968, 0.6903, 0.3934]], "relaxed_in": "r²SCAN+rVV10", "starting_structure": "a measured one from the Crystallography Open Database"}, "values": {"mean_charges_e": {"C": 0.09, "H": 0.1, "N": -0.82, "S": -0.02}, "charges_of_unlike_sites_e": {"C1": -0.04, "C2": -0.04, "C3": -0.04, "C4": -0.03, "C5": -0.02, "C6": -0.06, "C7": -0.03, "C8": 0.67, "C9": -0.02, "C10": -0.03, "C11": -0.03, "C12": -0.06, "C13": -0.03, "C14": -0.01, "C15": 0.73, "C16": 0.68, "C17": -0.05, "H1": 0.05, "H2": 0.08, "H3": 0.04, "H4": 0.05, "H5": 0.04, "H6": 0.01, "H7": 0.09, "H8": 0.06, "H9": 0.04, "H10": 0.06, "H11": 0.47, "H12": 0.03, "H13": 0.03, "H14": 0.06, "H15": 0.08, "H16": 0.04, "H17": 0.48, "H18": 0.03, "N1": -0.75, "N2": -0.88, "N3": -0.81, "N4": -0.86}, "mean_basin_volumes_Å3": {"C": 10.4, "H": 6.2, "N": 12.3, "S": 32.2}}, "ground_state": {"method": "r²SCAN+rVV10", "program": "our DFT code", "energy_above_hull_meV_per_atom": 217, "magnetic_order": "none"}, "notes_on_the_results": {"notes": ["The basins leave out 3% of the cell, where the density is under 0.001 electrons per bohr³.", "The remaining notes are on the crystal's structure and ground state.", "Its volume ends 8% smaller than in the measured structure from which it began. The calculation leaves out thermal and zero-point expansion."]}, "run_times": {"this_property": ["Our DFT code, r²SCAN+rVV10 single point with Bader charges (80 atoms, 60 k-points): 52 s on 16 vCPUs (Intel Xeon)."]}}